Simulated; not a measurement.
{"formula": "Ca2HfZrO6", "space_group": "P2_1/c", "property": "point defect", "of": {"defect": "Nb on Zr's site"}, "method": {"name": "r²SCAN supercell at one k-point, searched from several starting structures in PBEsol, relaxed in VASP, given its energies by single points in our DFT code, corrected for its size, and set against HSE06's band edges", "program": "VASP 6.6.1 for the supercells' structures, with our DFT code for their energies, our DFT code for the band edges and the permittivity, and pydefect 0.10.1 for the correction", "known_error": "Twenty donors' levels were 0.15 eV from measured ones on average, but the seven deeper than 0.1 eV were 0.4 off and the worst 1.4; formation energies were 0.5 eV off for Schottky and Frenkel pairs, nearly all in halides, and a like calculation of neutral oxygen vacancies was 0.8 eV off. All those tests but the oxygen vacancies' had VASP's energies for the supercells, and not our DFT code's. The cells weren't relaxed again in our DFT code, which would usually change the energies only slightly. A capture's relaxation and emission peak are more sensitive to that."}, "notes": ["Charges from +1 to −3 were calculated, in a supercell of 80 atoms whose images lie 11.1 Å apart. There, at one mean-value k-point, away from Γ, VASP relaxed 21 defect structures with PBEsol, and then, with r²SCAN, the best at each charge that the defect held. A relaxation stops, often at its first step in the second functional, once it is predicted to gain under 4 meV more in the first or 8 meV in the second, and that gain is counted. One that runs out of steps may have up to 50 meV left. The size correction (after Kumagai and Oba) uses a static permittivity of 27 to 45 by axis.", "The remaining notes are on the crystal's structure and ground state.", "The gap in r²SCAN is typically 20 to 30% too narrow, by our tests."], "caution": "Some of these results are doubtful; see the notes after them.", "structure": {"cell": {"a": 5.567, "b": 5.753, "c": 9.737, "beta": 124.85}, "sites": [["Ca", "4e", 0.2367, 0.051, 0.7501], ["Hf", "2a", 0, 0, 0], ["Zr", "2d", 0.5, 0, 0.5], ["O", "4e", 0.1407, 0.2016, 0.4436], ["O", "4e", 0.2449, 0.6998, 0.444], ["O", "4e", 0.3549, 0.0401, 0.2489]], "relaxed_in": "r²SCAN", "starting_structure": "a calculated one from the Alexandria database"}, "values": {"host_band_gap_eV": 5.86, "stable_charges": [1, 0, -1, -2], "further_charges_may_be_stable": true, "transition_levels": [{"charges": "+1/0", "above_valence_band_eV": 4.54, "below_conduction_band_eV": 1.31}, {"charges": "0/-1", "above_valence_band_eV": 4.99, "below_conduction_band_eV": 0.87}, {"charges": "-1/-2", "above_valence_band_eV": 5.56, "below_conduction_band_eV": 0.3}], "formation_energy_with_fermi_level_at_valence_band_top_eV": {"+1": -3.88, "0": 0.66, "-1": 5.65, "-2": 11.21, "-3": 17.9}, "formation_energy_with_fermi_level_in_mid_gap_eV": -0.95, "growth_for_these_energies": {"favours_the_defect": "most", "chemical_potentials_from_elements_at_0_K_eV": {"Nb": -0.9, "Zr": -3.27}, "in_equilibrium_with": ["solid CaZrO₃ from the Materials Project", "solid Ca₂Nb₂O₇ from the Materials Project", "solid CaNb₂O₄ from the Materials Project", "solid Ca₄Nb₂O₉ from the Materials Project"]}, "unpaired_electrons": {"+1": 0, "0": 1, "-1": 2, "-2": 3}, "capture_of_a_carrier": {"charge_before": 0, "captures": "hole", "zero_phonon_line_eV": 4.54, "relaxation_energy_eV": null, "mean_phonon_energy_meV": null, "huang_rhys_factor": null, "classical_barrier_to_nonradiative_capture_eV": null, "emission_peak_if_radiative_eV": null, "emission_width_at_300_K_eV": null}}, "ground_state": {"method": "r²SCAN", "program": "our DFT code", "energy_above_hull_meV_per_atom": 0, "magnetic_order": "none"}, "notes_on_the_results": {"notes": ["Aligned by the mean electrostatic potential, HSE06's valence-band top lies 0.73 eV below r²SCAN's, and its conduction-band bottom 0.33 eV above r²SCAN's, whose gap is 4.79 eV with the supercell's settings. These values leave out spin–orbit coupling, which narrows the ground state's gap by 0.03 eV. Unless it is said below, a deep level stays put while those edges move, so its depth changes by that edge's shift.", "The formation energies and levels are from single points in our DFT code with r²SCAN, at the same k-point, on the structures that VASP relaxed: the perfect cell's and the defect's at charges of +1, 0, −1, −2 and −3. The elements' energies are our DFT code's too, as the chemical potentials are. The structures, the spins, the orbitals that decide which states count and the relaxation that follows a capture are VASP's. So are r²SCAN's own gap and band edges above, and the energy by which the perfect crystal traps a carrier, which therefore compares only roughly with the energies here.", "At a charge of +1, it has 6 O at 2.02 Å, where Zr had 6 O at 2.10 Å. At a charge of 0, with one unpaired electron and 82% of the atoms' spin on one Nb, it has 6 O at 2.03 to 2.10 Å, where Zr had 6 O at 2.10 Å. At a charge of −1, with two unpaired electrons and 85% of the atoms' spin on one Nb, it has 6 O at 2.13 to 2.17 Å, where Zr had 6 O at 2.10 Å. At a charge of −2, with three unpaired electrons and 82% of the atoms' spin on one Nb, it has 6 O at 2.19 Å, where Zr had 6 O at 2.10 Å.", "At a charge of 0 the defect can capture a hole from the valence-band top, which frees 4.54 eV. The energy that the atoms then give to phonons is too sensitive to the small forces that were left on the initial structure, so it isn't given, and nor is what follows from it. Any error in HSE06's gap passes into these energies. Transitions within Nb's own d or f shells weren't calculated. The hole is taken from its band's edge, though by this method it first traps itself in this crystal, by 0.66 eV, which would lower the zero-phonon line by as much.", "Where Nb has a partly filled d or f shell, its levels are less sure, since r²SCAN misplaces such a shell. At a charge of −3 a state with two unpaired electrons lay lowest in PBEsol, but had some of its charge in a band. So the one that was kept, with no unpaired electrons, may be an excited state, and that charge more stable than it seems. That near the conduction-band bottom, and at so high a charge, (−1/−2) may not lie in the gap at all, given the error of the correction for the cell's size.", "O₂ is taken as no richer than at 1000 K and 1 bar, and all else is at 0 K. With the Fermi level less than 3.88 eV above the valence-band top, or less than 0.25 eV below the conduction-band bottom, its energy is below zero, so it would form until it had pushed the Fermi level back.", "At a charge of −3, where it isn't stable, the last carriers may be the band's own, which only so small a cell holds near the defect. The level (−1/−2) lies inside r²SCAN's own conduction band, and would leave the gap if it moved with that edge to HSE06's. By this method, the last electron at a charge of −2 is bound hardly more deeply, if at all, than one that traps itself in the perfect crystal, which gains 0.20 eV with its self-interaction avoided. So it may belong or pass to the host, and that charge may not be stable. Each charge's spin was chosen at a k-point that splits degenerate levels, and in PBEsol unless another came close there, so a higher one may be the true one. Only the nearest neighbours are listed, so longer bonds may be left out. HSE06 often makes so wide a gap too narrow, by a few tenths of an eV or, in the widest, by over 2 eV, so levels may lie further from one edge or both than is given, and one just inside the true gap may be missed. The edges' error also passes into the formation energies of charged states, and of those with a shallow or localised carrier."]}, "run_times": {"this_property": ["Our DFT code, r²SCAN single point (20 atoms, 36 k-points): 16 s on 4 vCPUs (Intel Xeon).", "Our DFT code, HSE06 single point with band energies (20 atoms, 24 k-points, bands at 3 k-points): 71 s on 16 vCPUs (AMD EPYC).", "Our DFT code, r²SCAN single point with band energies (20 atoms, 72 k-points, bands at 4 k-points): 28 s on 4 vCPUs (Intel Xeon).", "Our DFT code, r²SCAN DFPT Γ-point phonons, permittivity and Born charges with their ground state (20 atoms, 36 k-points, further k-points of its own for the field's response): 61 s on 16 vCPUs (AMD EPYC).", "pydefect, finite-size charge corrections, 26 runs: 1 to 3 s each on 4 vCPUs (AMD EPYC), summing to 53 s.", "Our DFT code, r²SCAN single point, 6 runs (80 atoms, 1 k-point): from 22 s (charged cell) to 3.8 min (spin-polarised, charged cell) on 4 vCPUs (Intel Xeon), summing to 8.0 min.", "Its runs, timed or not, include those on the perfect crystal, and any on an element, but not those behind its hull of competing phases."]}}